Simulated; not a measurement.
{"formula": "La2Ni2In", "space_group": "Pbam", "property": "dilute substitutional solute", "of": {"solute": "Cu"}, "method": {"name": "r²SCAN supercell, relaxed in a fixed cell and corrected for its strain", "program": "dft", "known_error": "In pure non-magnetic metals, plain r²SCAN missed 22 measured heats of solution by 0.13 eV on average and up to 0.5, 32 changes of volume by 0.6 Å³ and up to 3.8, with transition metals' the worst, and 18 bindings with a vacancy by 0.07 eV and up to 0.2, and all three heats at saturation were 0.3 to 0.7 eV too high; no compound was checked."}, "notes": ["One atom of Cu took the place of one of Ni or In or La in a supercell of 80 atoms that repeats every 10.9 Å, and the atoms were relaxed in the fixed cell. Each of five unlike sites was calculated.", "An element's sites are numbered in the order in which the structure lists them."], "structure": {"cell": {"a": 7.619, "b": 15.439, "c": 3.889}, "sites": [["La", "4g", 0.1099, 0.2162, 0], ["La", "4g", 0.2445, 0.9641, 0], ["Ni", "4h", 0.0551, 0.0744, 0.5], ["Ni", "4h", 0.1912, 0.8185, 0.5], ["In", "4h", 0.0737, 0.6284, 0.5]], "relaxed_in": "r²SCAN", "starting_structure": "a calculated one from the Materials Project"}, "values": {"replaces": "Ni", "site": ["Ni", "4h", 0.1912, 0.8185, 0.5], "heat_of_solution_from_its_element_eV": -0.24, "chemical_potential_of_the_replaced_atom_for_that_heat_from_its_element_eV": -0.35, "heat_of_solution_at_saturation_eV": -0.04, "change_of_volume_Å3_per_solute_atom": 3.7}, "ground_state": {"method": "r²SCAN", "program": "dft", "energy_above_hull_meV_per_atom": 0, "magnetic_order": "none"}, "notes_on_the_results": {"notes": ["Its heat of solution on Ni2 is −0.24 eV, counted from fcc Cu (space group Fm-3m), so dissolving it gives off heat. That is for the growth of the host that favours the solute most, with a chemical potential, counted from the element at 0 K, of −0.35 eV for Ni, in equilibrium with solid LaNi from the Materials Project and solid La₁₁Ni₄In₉ from the Materials Project. The heat would be −0.21 eV on Ni1, 0.18 eV on In, 1.86 eV on La1 and 1.96 eV on La2, in the growth that favours each. So those differences needn't be site preferences. The Cu prefers the site of Ni2 to that of In by 0.43 eV where the host is grown poorest in Ni, the site of Ni2 to that of In by 0.38 eV where it is poorest in In, and the site of Ni2 to that of In by 0.48 eV where it is poorest in La. At saturation the heat on Ni2 is −0.04 eV, with chemical potentials, counted from the elements at 0 K, of −0.12 eV for Cu and −0.27 eV for Ni, in equilibrium with solid La₁₁Ni₄In₉ from the Materials Project and solid LaCu₂ from the Materials Project. With little or no cost even then, it may dissolve far beyond the dilute limit, or form a compound that isn't listed.", "With the Cu on Ni2, relaxing moves the nearest atoms: 1 Ni by 0.03 Å outwards; 4 La by 0.06 Å outwards. The Cu ends 0.05 Å off the site, and as nearest neighbours has 1 Ni at 2.50 Å, 4 La at 3.02 to 3.06 Å and 1 In at 3.05 Å. By the cell's stress and the host's bulk modulus, each atom of Cu would swell the crystal by 3.7 Å³, or 16% of a mean atom's volume. The Cu has next to no moment.", "On Ni1 the Cu would change the volume by +3.0 Å³, and has 2 Ni at 2.47 to 2.51 Å. On In it would change the volume by −7.3 Å³, and has 3 Ni at 2.70 to 3.48 Å and 8 La at 3.14 to 3.60 Å. On La1 it would change the volume by −17.5 Å³, ends 0.99 Å off the site, and has 6 Ni at 2.38 to 2.59 Å and 2 In at 2.68 Å. On La2 it would change the volume by −16.6 Å³, ends 0.75 Å off the site, and has 6 Ni at 2.57 to 2.67 Å.", "No site between the atoms was calculated. Each cell was relaxed again after the Cu had been pushed 0.3 Å off its place, so that no symmetry could hold it. That gained no more than 0.02 eV. A lower form may still have been missed. Zero-point motion and the entropy of vibrations are left out."]}, "run_times": {"this_property": ["Choice of a supercell: 2 s on 16 vCPUs (AMD EPYC).", "r²SCAN single point, 15 runs: from 48 s (20 atoms, 432 k-points) to 10 min (80 atoms, 108 k-points) on 16 vCPUs, summing to 68 min.", "r²SCAN relaxation in a fixed cell, 15 runs (80 atoms, 8 k-points): from 76 s (4 steps) to 4.0 min (12 steps) on 16 vCPUs, summing to 33 min.", "Together these used 27 vCPU-hours.", "Its runs, timed or not, include those on the perfect crystal, but not any shared ones behind its elements' energies and its competing phases."]}}